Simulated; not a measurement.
{"formula": "Sr2GaSbO6", "space_group": "I4/m", "property": "phonon spectrum", "method": {"name": "harmonic phonons by finite displacements in r²SCAN", "program": "The DFT code for the forces and phonopy 4.13 for the interpolation, with our own scripts for the force constants and sums", "known_error": "In our tests of r²SCAN on insulators without moments, the highest optical frequency at Γ, without any longitudinal shift, was typically 1.3% from the measured one (91 crystals) and the entropy at 298 K 1.2% (62), with nine in ten within about 6 and 4%, but one soft polar mode was 30% too low."}, "notes": ["The force constants are from frozen waves at 4 distinct wavevectors, on a superlattice that is at least 11 Å across.", "The LO–TO splitting is from Born charges and ε∞ found by perturbation theory with r²SCAN.", "The sums over the modes are given whether or not the crystal survives to each temperature, and leave out anharmonicity and thermal expansion.", "An instability between the calculated wavevectors could be missed, as could a weak one to a uniform strain.", "The Debye temperature is that of a Debye spectrum with the same mean frequency, and can lie far from the usual one, which rests on the sound waves.", "A negative frequency is an imaginary one.", "Wavevectors q are in the reciprocal axes of the conventional cell.", "The values leave out spin–orbit coupling.", "The remaining notes are on the crystal's structure and ground state.", "The gap in r²SCAN is typically 20 to 30% too narrow, by our tests."], "caution": "Some of these results are doubtful; see the notes after them.", "values": {"has_imaginary_modes": false, "highest_frequency_cm-1": 786, "optical_frequencies_at_gamma_cm-1": [23, 23, 147, 147, 150, 150, 153, 168, 177, 240, 249, 249, 269, 269, 284, 326, 330, 330, 402, 402, 413, 494, 505, 644, 656, 656, 784], "frequencies_at_zone_boundary_cm-1": {"q = (1/2, 1/2, 0)": [36, 102, 116, 120, 122, 144, 145, 152, 172, 181, 225, 238, 253, 275, 280, 285, 292, 305, 320, 330, 376, 387, 440, 457, 501, 644, 653, 657, 720, 764], "q = (1/2, 0, 1/2)": [80, 98, 106, 117, 122, 124, 166, 175, 177, 186, 215, 218, 233, 234, 248, 261, 287, 306, 350, 360, 361, 367, 443, 446, 586, 592, 596, 604, 760, 785], "q = (0, 0, 1)": [104, 104, 110, 110, 110, 126, 151, 151, 178, 217, 227, 229, 229, 266, 266, 297, 297, 305, 325, 325, 370, 370, 444, 461, 509, 647, 659, 659, 715, 765]}, "dispersion_cm-1": {"(ζ, 0, 0)": {"ζ = 0": [0, 0, 0, 23, 23, 147, 147, 150, 153, 168, 171, 177, 240, 249, 265, 269, 284, 302, 326, 330, 402, 402, 413, 441, 494, 505, 644, 656, 754, 784], "ζ = 1/2*": [83, 91, 111, 123, 125, 131, 154, 176, 178, 178, 190, 215, 241, 256, 257, 270, 298, 316, 324, 328, 376, 382, 437, 448, 550, 595, 604, 644, 750, 778], "ζ = 1": [104, 104, 110, 110, 110, 126, 151, 151, 178, 217, 227, 229, 229, 266, 266, 297, 297, 305, 325, 325, 370, 370, 444, 461, 509, 647, 659, 659, 715, 765]}, "(ζ, ζ, 0)": {"ζ = 0": [0, 0, 0, 23, 23, 147, 147, 150, 153, 168, 171, 177, 240, 249, 265, 269, 284, 302, 326, 330, 402, 402, 413, 441, 494, 505, 644, 656, 754, 784], "ζ = 1/4*": [-19, 82, 94, 124, 130, 132, 139, 148, 162, 169, 184, 228, 245, 250, 261, 280, 286, 290, 324, 328, 392, 403, 421, 449, 497, 577, 644, 654, 736, 780], "ζ = 1/2": [36, 102, 116, 120, 122, 144, 145, 152, 172, 181, 225, 238, 253, 275, 280, 285, 292, 305, 320, 330, 376, 387, 440, 457, 501, 644, 653, 657, 720, 764]}, "(0, 0, ζ)": {"ζ = 0": [0, 0, 0, 23, 23, 147, 147, 150, 150, 153, 177, 179, 249, 249, 269, 269, 284, 293, 330, 330, 402, 402, 413, 450, 494, 505, 656, 656, 746, 784], "ζ = 1/2*": [74, 74, 113, 122, 122, 132, 147, 147, 163, 163, 172, 212, 244, 257, 257, 279, 279, 294, 329, 329, 391, 391, 430, 453, 507, 565, 657, 657, 731, 784], "ζ = 1": [104, 104, 110, 110, 110, 126, 151, 151, 178, 217, 227, 229, 229, 266, 266, 297, 297, 305, 325, 325, 370, 370, 444, 461, 509, 647, 659, 659, 715, 765]}}, "density_of_states": {"bin_width_cm-1": 40, "percent_of_modes": [0, 2, 11, 11, 10, 8, 10, 7, 7, 6, 2, 5, 1, 2, 3, 4, 4, 0, 3, 3]}, "mean_frequency_cm-1": 320, "mean_frequency_by_element_cm-1": {"Sr": 137, "Ga": 229, "Sb": 256, "O": 407}, "debye_temperature_of_the_mean_frequency_K": 614, "widest_gap_cm-1": 56, "branch_groups": [{"branches": 24, "range_cm-1": [0, 461], "kinetic_energy_percent": {"O": 51, "Sr": 25, "Ga": 12, "Sb": 12}}, {"branches": 4, "range_cm-1": [494, 659], "kinetic_energy_percent": {"O": 96}}, {"branches": 2, "range_cm-1": [715, 786], "kinetic_energy_percent": {"O": 96}}], "zero_point_energy_meV_per_atom": 59.5, "vibrational_free_energy_meV_per_atom": {"50 K": 59, "100 K": 58, "200 K": 47, "298 K": 28, "600 K": -66, "1000 K": -248}, "vibrational_entropy_J_per_K_mol_atoms": {"50 K": 1.4, "100 K": 5.6, "200 K": 14.6, "298 K": 21.9, "600 K": 37.3, "1000 K": 49.5}, "isochoric_heat_capacity_J_per_K_mol_atoms": {"50 K": 3.4, "100 K": 9.3, "200 K": 16.5, "298 K": 20.0, "600 K": 23.4, "1000 K": 24.4}, "isochoric_specific_heat_at_298_K_J_per_g_K": 0.432, "mean_on_site_force_constant_N_per_m": {"Sr": 115, "Ga": 243, "Sb": 617, "O": 192}, "rms_displacement_along_one_axis_at_298_K_Å": null, "rms_displacement_along_one_axis_at_0_K_Å": null, "rms_displacement_by_axis_at_298_K_Å": null}, "structure": {"cell": {"a": 5.535, "c": 7.961}, "sites": [["Sr", "4d", 0, 0.5, 0.25], ["Ga", "2a", 0, 0, 0], ["Sb", "2b", 0, 0, 0.5], ["O", "4e", 0, 0, 0.2513], ["O", "8h", 0.2151, 0.2847, 0]], "relaxed_in": "r²SCAN", "starting_structure": "a calculated one from the Materials Project"}, "ground_state": {"method": "r²SCAN", "program": "dft", "energy_above_hull_meV_per_atom": 0, "magnetic_order": "none"}, "notes_on_the_results": {"notes": ["No mode is imaginary at the wavevectors that were calculated. Between them the interpolation dips to 29i cm⁻¹ in a few modes, which is probably its own error. Calculated directly at q = (1/6, 1/6, 0), where it gave 29i, the lowest mode is 12 cm⁻¹.", "The optical frequencies at Γ are without the shift of the longitudinal modes, which takes none above the highest.", "The zone's boundary is listed only where a wave doubles the cell. The softest mode there has 76% of its kinetic energy on O and 24% on Sr. O moves furthest.", "The displacements are unsettled and may be far off, and the sums at 50 to 200 K are less sure than the rest, since they rest on the longest waves, which the interpolation makes too soft.", "The dispersion's lines are in the reciprocal axes of the conventional cell, and run from Γ up to the wave that doubles the primitive cell. A point with * is interpolated, which is least sure for the lowest branches, and can make a real mode imaginary. At ζ = 0 the longitudinal modes have their shift for that direction. Here the interpolation may well make the lowest modes too soft."]}, "run_times": {"this_property": ["r²SCAN single point, 14 runs (10 atoms): from 11 s to 35 s (both of those: 6×6×6 k-mesh) on 4 vCPUs (AMD EPYC), summing to 6.7 min.", "r²SCAN single point, 43 runs: from 13 s (20 atoms, 108 k-points) to 53 s (60 atoms, 32 k-points) on 16 vCPUs (AMD EPYC), summing to 16 min.", "r²SCAN DFPT permittivity and Born charges with their ground state (10 atoms, 5×5×5 k-mesh, further k-points of its own for the field's response): 16 s on 4 vCPUs (AMD EPYC 9R45).", "phonopy, phonon spectrum and thermal properties from given force constants (10 atoms): 5 s on 4 vCPUs (Intel Xeon).", "phonopy, phonon density of states from given force constants (10 atoms): 3 s on 4 vCPUs (Intel Xeon).", "phonopy, phonon dispersion from given force constants (10 atoms): 2 s on 4 vCPUs (Intel Xeon).", "Together these used 4.8 vCPU-hours."]}}